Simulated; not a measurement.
{"formula": "Cs2NaAl3F12", "space_group": "R-3m", "property": "Seebeck coefficient against doping and temperature", "of": {"carriers": "holes"}, "method": {"name": "Boltzmann equation at a constant relaxation time, on r²SCAN's bands with spin–orbit coupling", "program": "The DFT code and BoltzTraP2 26.3.1", "known_error": "In our only tests with gaps over 1 eV in r²SCAN, on three oxides and TiCoSb, whose gaps reach 2.2 eV, it fell short of all 14 measured coefficients, typically by a third."}, "notes": ["BoltzTraP2 interpolated the bands from 42 k-points that symmetry leaves distinct, and misses further points near the edges by about 2 meV.", "Each mass is that of one parabolic band with as many holes and the same conductivity or Seebeck coefficient.", "The values without an axis are for grains of all orientations side by side.", "While one sign of carrier conducts, the coefficient depends on how the relaxation time changes with energy, and not on its length. The second set of values has scattering in proportion to the density of states, which in doped crystals missed measurements by more, nearly always falling short, and sometimes had the wrong sign.", "Doping only moves the Fermi level in the static crystal's bands, which is crude at 10²¹ per cm³. Phonon drag and polarons are left out, and whether the crystal can be so doped or so heated isn't calculated.", "The remaining notes are on the crystal's structure and ground state.", "The gap of a halide in r²SCAN is typically 25 to 35% too narrow, by our tests."], "caution": "Some of these results are doubtful; see the notes after them.", "structure": {"cell": {"a": 7.026, "c": 18.229}, "sites": [["Cs", "6c", 0, 0, 0.3785], ["Na", "3a", 0, 0, 0], ["Al", "9d", 0.5, 0, 0.5], ["F", "18h", 0.1251, 0.8749, 0.173], ["F", "18h", 0.1545, 0.8455, 0.9295]], "relaxed_in": "r²SCAN", "starting_structure": "a measured one from the Crystallography Open Database"}, "values": {"net_doping_per_cm3": [1e+18, 1e+19, 1e+20, 1e+21], "seebeck_coefficient_microvolt_per_K": {"300 K": [827, 628, 430, 230], "600 K": [876, 678, 479, 280], "900 K": [916, 718, 520, 322]}, "seebeck_coefficient_with_scattering_by_density_of_states_microvolt_per_K": {"300 K": [819, 621, 423, 224], "600 K": [877, 679, 480, 282], "900 K": [920, 722, 524, 326]}, "seebeck_coefficient_by_axis_microvolt_per_K": {"a": {"300 K": [841, 642, 444, 244], "600 K": [889, 691, 493, 294], "900 K": [927, 729, 531, 333]}, "c": {"300 K": [799, 601, 402, 199], "600 K": [837, 639, 440, 240], "900 K": [876, 677, 479, 281]}}, "conductivity_over_relaxation_time_1e18_per_ohm_m_s": {"300 K": [0.0015, 0.015, 0.15, 1.4], "600 K": [0.00098, 0.0098, 0.098, 0.94], "900 K": [0.00077, 0.0076, 0.076, 0.74]}, "conductivity_over_relaxation_time_by_axis_1e18_per_ohm_m_s": {"a": {"300 K": [0.0015, 0.015, 0.15, 1.5], "600 K": [0.0011, 0.011, 0.11, 1.1], "900 K": [0.0009, 0.009, 0.09, 0.88]}, "c": {"300 K": [0.0016, 0.016, 0.15, 1.4], "600 K": [0.00077, 0.0077, 0.076, 0.71], "900 K": [0.00049, 0.0049, 0.049, 0.47]}}, "fermi_level_below_the_valence_band_top_eV": {"300 K": [-0.21, -0.15, -0.09, -0.03], "600 K": [-0.45, -0.34, -0.22, -0.09], "900 K": [-0.71, -0.53, -0.36, -0.17]}, "conductivity_mass_in_electron_masses": {"300 K": [18, 18, 19, 19], "600 K": [29, 29, 29, 30], "900 K": [37, 37, 37, 38]}, "seebeck_mass_in_electron_masses": {"300 K": [13, 13, 13, 12], "600 K": [9.7, 9.7, 9.6, 9.4], "900 K": [8.8, 8.8, 8.8, 8.7]}, "highest_power_factor_over_relaxation_time_1e10_W_per_m_K2_s": {"300 K": 7.6, "600 K": 7.4, "900 K": 7.7}, "doping_at_that_power_factor_per_cm3": {"300 K": 1e+21, "600 K": 1e+21, "900 K": 1e+21}, "seebeck_coefficient_at_that_power_factor_microvolt_per_K": {"300 K": 230, "600 K": 280, "900 K": 322}, "gap_of_these_bands_eV": 8.15}, "ground_state": {"method": "r²SCAN", "program": "dft", "energy_above_hull_meV_per_atom": 0, "magnetic_order": "none"}, "notes_on_the_results": {"notes": ["The holes are so heavy that they may hop rather than move in bands, which the calculation assumes.", "The bands have a gap of 8.15 eV, against a gap of 8.15 eV without spin–orbit coupling.", "Within 0.3 eV of their top, the valence bands have maxima at the zone-boundary point k = (0, 0, 1.5) (one valley), at the zone-boundary point k = (0, 0, 1.5) (one valley, 0.02 eV lower), at the zone-boundary point k = (0, 0, 1.5) (one valley, 0.10 eV lower), at a point near k = (0.32, 0.35, 0.51) (2 valleys, 0.12 eV lower) and further off at other points. Here k is in the reciprocal axes of the conventional cell. Valleys with a barrier of under 15 meV between them count as one.", "The highest power factor is sought among the dopings of 10¹⁷ to 10²¹ per cm³ that give the coefficient the carriers' own sign, and leave the Fermi level within 0.5 eV of the gap. At 300, 600 and 900 K it is still rising at one of those limits."]}, "run_times": {"this_property": ["r²SCAN+SOC single point with band energies, 3 runs (18 atoms, 50 k-points): from 8 s (bands at 3 k-points) to 24 s (bands at 51 k-points) on 16 vCPUs (AMD EPYC), summing to 48 s.", "BoltzTraP2, band interpolation and Boltzmann transport (18 atoms, 16 bands, 42 irreducible k-points): 6 s on 4 vCPUs (AMD EPYC).", "BoltzTraP2, band interpolation and search for valleys (18 atoms, 16 bands, 42 irreducible k-points): 3 s on 4 vCPUs (AMD EPYC).", "Together these used 13 vCPU-minutes."]}}